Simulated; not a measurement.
{"formula": "C10H18BaN2O18", "space_group": "C2/m", "property": "relaxed structure and formation energy", "method": {"name": "r²SCAN+rVV10", "program": "dft", "known_error": "On molecular and organic crystals with hydrogen in our tests, none with a Hubbard U, it put 14 formation energies 0.1 eV per atom below their measured enthalpies, and made volumes 5% too small, on average. Its competing phases and elements may have used any of our builds. Put on one zero, their energies agreed within 0.13 meV per atom in nine of ten, but about one magnetic run in fifty ended in another state."}, "notes": ["The hull is built from a list of measured and predicted phases of these elements, in the same method. Most of those were relaxed by a learned potential and then loosely by DFT, which in a few left the potential's cell as it was.", "The formation energy leaves out zero-point energy, which matters with so much hydrogen, and in our tests those of compounds rich in N–H bonds lay 0.06 to 0.19 eV per atom below their measured enthalpies.", "The cohesive energy is relative to free atoms, and not to free molecules.", "An organic compound can lie far above the hull and still keep, since its bonds change only over high barriers.", "The groups are judged by their atoms' distances, and leave out bonds to metals.", "A label such as C1 counts that element's sites, in the structure's order.", "The formation energy is relative to bcc Ba, graphite, O₂ molecules, N₂ molecules and H₂ molecules.", "Our list of phases has no other structure of this formula, so none was compared.", "In a crystal of molecules, the gap in r²SCAN+rVV10 was typically 35 to 45% narrower than by G₀W₀ in our tests."], "values": {"formation_energy_eV_per_atom": -1.043, "energy_above_hull_meV_per_atom": 79, "cohesive_energy_eV_per_atom": 4.76, "band_gap_eV": 3.55, "gap_is_direct": false, "least_direct_gap_eV": 3.75, "density_g_per_cm3": 2.24, "volume_Å3_per_atom": 8.94, "magnetic_order": "none", "covalent_groups_of_non_metals_per_formula_unit": {"C2H10N2": 1, "C2HO4": 4, "H2O": 2}, "dimensions_of_bonding": 0, "is_polar": false, "nearest_neighbours_Å": {"O–H": 0.98, "N–H": 1.03, "C–H": 1.09, "C–O": 1.22, "Ba–O": 2.76}, "neighbours": {"Ba": "10 O (2 at 2.76, 4 at 2.83 and 4 at 2.94 Å)", "C1": "2 H at 1.09 Å (108° apart), 1 N at 1.48 Å and 1 C at 1.51 Å (N–C–C 109°)", "C2 and C3": "2 O at 1.22 to 1.31 Å (125 to 127° apart) and 1 C at 1.55 Å", "O1": "2 H at 0.98 Å (106° apart) and 1 Ba at 2.76 Å", "O2 and O3": "1 C at 1.22 to 1.26 Å and 1 Ba at 2.83 to 2.94 Å", "O4": "1 H at 1.05 Å and 1 C at 1.31 Å", "O5": "1 C at 1.24 Å", "N": "3 H (1 at 1.03 and 2 at 1.04 Å) and 1 C at 1.48 Å", "H1 and H4": "1 N at 1.03 to 1.04 Å, facing 1 O at 1.82 Å (N–H···O 151 to 162°)", "H2": "1 C at 1.09 Å", "H3": "1 O at 1.05 Å, facing 1 O at 1.45 Å (O–H···O 177°)", "H5": "1 O at 0.98 Å, facing 1 O at 1.82 Å (O–H···O 165°)"}, "lowest_mixture_of_other_formulas": [{"formula": "NH4HCO3", "space_group": "Pccn", "share_of_atoms": 0.408, "formation_energy_eV_per_atom": -0.965, "structure_is_from": "the Materials Project"}, {"formula": "H2O", "space_group": "R-3", "share_of_atoms": 0.245, "formation_energy_eV_per_atom": -1.067, "structure_is_from": "the Materials Project"}, {"formula": "CO2", "space_group": "Pa-3", "share_of_atoms": 0.153, "formation_energy_eV_per_atom": -1.384, "structure_is_from": "the Materials Project"}, {"formula": "BaCO3", "space_group": "Pnma", "share_of_atoms": 0.102, "formation_energy_eV_per_atom": -2.494, "structure_is_from": "the Materials Project"}, {"formula": "C", "share_of_atoms": 0.092}], "energy_above_that_mixture_meV_per_atom": 79}, "structure": {"cell": {"a": 12.394, "b": 13.005, "c": 5.595, "beta": 103.72}, "sites": [["Ba", "2a", 0, 0, 0], ["C", "4i", 0.4502, 0, 0.3916], ["C", "8j", 0.1233, 0.2072, 0.3995], ["C", "8j", 0.1293, 0.257, 0.1518], ["O", "4i", 0.2227, 0, 0.9994], ["O", "8j", 0.1086, 0.1151, 0.4178], ["O", "8j", 0.1164, 0.195, 0.9738], ["O", "8j", 0.1361, 0.2737, 0.5792], ["O", "8j", 0.1457, 0.3513, 0.1471], ["N", "4i", 0.3471, 0, 0.4821], ["H", "4i", 0.2804, 0, 0.3305], ["H", "8j", 0.0508, 0.432, 0.7228], ["H", "8j", 0.129, 0.2387, 0.7443], ["H", "8j", 0.1564, 0.4354, 0.4116], ["H", "8j", 0.2412, 0.44, 0.0515]], "relaxed_in": "r²SCAN+rVV10", "before_relaxation": {"source": "a measured one from the Crystallography Open Database", "space_group": "C2/m", "cell": {"a": 12.739, "b": 13.011, "c": 5.605, "beta": 104.21}, "sites": [["Ba", "2a", 0, 0, 0], ["C", "4i", 0.4518, 0, 0.3915], ["C", "8j", 0.1226, 0.2076, 0.3972], ["C", "8j", 0.1287, 0.2576, 0.1505], ["O", "4i", 0.2178, 0, 0.9954], ["O", "8j", 0.1071, 0.116, 0.4127], ["O", "8j", 0.1142, 0.1959, 0.9711], ["O", "8j", 0.136, 0.2733, 0.5772], ["O", "8j", 0.1462, 0.3513, 0.1474], ["N", "4i", 0.3504, 0, 0.4799], ["H", "4i", 0.2933, 0, 0.3513], ["H", "8j", 0.0463, 0.4396, 0.7088], ["H", "8j", 0.1235, 0.2424, 0.7316], ["H", "8j", 0.1512, 0.4441, 0.4294], ["H", "8j", 0.2471, 0.4515, 0.0511]]}}, "measured": ["Measured at 120 K: a = 12.739 Å, b = 13.011 Å, c = 5.605 Å and β = 104.21° (Iveson et al., Crystals, 2012; COD 1508407). The relaxed volume is 2.7% smaller. In the measured cell, the relaxed fractional coordinates put every atom but H within 0.07 Å of its measured place, and every H within 0.18 Å. A measured place of H is often rough, above all where it was found with X-rays, which hardly see H and put it too near the atom that it is bonded to."], "notes_on_the_results": {"notes": ["DFT reaches this structure both by itself and after a learned potential has taken the relaxation's first steps. No distortion of lower symmetry was looked for, except any that an order of spins or orbitals brings, so the crystal may be unstable against one.", "The strongest bonds, judged by their lengths, form separate BaH₈C₈O₁₈ and C₂H₁₀N₂ groups, and the shortest contact between those is O–H at 1.45 Å. That joins two of one kind of part, and not parts of different kinds. Between atoms other than H it is O–O at 2.50 Å.", "No moments survive from a start with parallel spins.", "The band gap is indirect, from the zone-boundary point k = (0, 0, 0.5) to a point near k = (0.38, 0.01, −0.1). The least direct gap lies at a point near k = (0.85, 0, −0.47). Here k is in the reciprocal axes of the conventional cell."]}, "run_times": {"relaxation_and_ground_state": ["The learned potential PET-MAD, first guess at the structure, which DFT may not use (49 atoms): 21 s on 4 vCPUs (AMD EPYC).", "r²SCAN+rVV10 single point, 2 runs (49 atoms, 24 k-points, spin-polarised): 10 to 12 s each on 16 vCPUs (AMD EPYC).", "r²SCAN+rVV10 relaxation, 4 runs (49 atoms): from 14 s (16 k-points, 5 steps) to 29 s (16 k-points, 9 steps) on 16 vCPUs, summing to 79 s.", "r²SCAN+rVV10 single point with band energies, 3 runs (49 atoms, 24 k-points): from 15 s (bands at 44 k-points) to 21 s (bands at 27 k-points) on 16 vCPUs, summing to 55 s.", "Together these used 43 vCPU-minutes."]}}